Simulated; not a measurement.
{"formula": "Li2BeCl4", "space_group": "Pnma", "property": "band gap under pressure", "method": {"name": "r²SCAN, from cells of slightly less and more volume with the shape and atoms relaxed, at 0 K", "program": "dft", "known_error": "In our tests of r²SCAN on nine mostly stiff crystals without moments, the gap's dE/d ln V was on average 1.0 eV from the measured one and its dE/dP 7 meV per GPa, though a soft crystal's error per GPa can be many times that."}, "notes": ["The remaining notes are on the crystal's structure and ground state.", "The gap of a halide in r²SCAN is typically 25 to 35% too narrow, by our tests."], "structure": {"cell": {"a": 12.469, "b": 7.301, "c": 5.792}, "sites": [["Li", "4a", 0, 0, 0], ["Li", "4c", 0.2317, 0.25, 0.4904], ["Be", "4c", 0.4114, 0.25, 0.8967], ["Cl", "4c", 0.0633, 0.25, 0.7389], ["Cl", "4c", 0.4096, 0.25, 0.2426], ["Cl", "8d", 0.1633, 0.5269, 0.2571]], "relaxed_in": "r²SCAN", "starting_structure": "a calculated one from the Materials Cloud three-dimensional crystals database, as copied in the data set Massive Atomic Diversity"}, "values": {"gap_slope_with_pressure_meV_per_GPa": 163, "gap_slope_with_log_volume_eV": -4.24, "least_direct_gap_slope_with_log_volume_eV": -4.24, "hydrostatic_bulk_modulus_GPa": 26.0}, "ground_state": {"method": "r²SCAN", "program": "dft", "energy_above_hull_meV_per_atom": 0, "band_gap_eV": 7.21, "magnetic_order": "none"}, "notes_on_the_results": {"notes": ["With 2% less and more volume (steps of 0.02 in ln V), and the shape and atoms relaxed, the pressure changes by +0.54 and −0.49 GPa, which is a bulk modulus of 26.0 GPa. Each 1% of volume changes a by 0.38%, b by 0.40% and c by 0.22%.", "The r²SCAN gap changes by +85 meV when squeezed and by −85 meV when stretched, so dE/d ln V is −4.24 eV and dE/dP is 163.4 meV per GPa.", "The gap stays direct, so the least direct gap has nearly the same slope."]}, "run_times": {"this_property": ["r²SCAN relaxation in a fixed cell, 6 runs (28 atoms, 105 k-points): from 14 s (1 step) to 26 s (4 steps) on 16 vCPUs (AMD EPYC), summing to 1.9 min.", "r²SCAN single point with band energies, 3 runs (28 atoms, 16 k-points): from 9 s (bands at 25 k-points) to 11 s (bands at 33 k-points) on 16 vCPUs (AMD EPYC), summing to 30 s.", "Together these used 39 vCPU-minutes."]}}